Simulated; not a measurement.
{"formula": "K2LiCdF6", "space_group": "Fm-3m", "property": "orbital make-up of the electronic states", "method": {"name": "r²SCAN, with Löwdin's projections of the states", "program": "our DFT code", "known_error": "In our tests on 61 crystals, our DFT code and VASP agreed within 0.05 eV on a centre and 1 point on a share nine times in ten, but another choice of orbitals often changes a share by 10 to 60% of itself, and typically moves a centre by 0.1 eV, or by 0.3 for an early metal's d and 0.7 for a metal's p."}, "notes": ["Our DFT code projects the states on free atoms' orbitals, made orthogonal by Löwdin's method, and our own script averages over energy, so counts and shares are approximate.", "A shell's centre is the mean energy of the middle 80% of its filled states, over all its element's atoms, and its marks are the means around their 10% and 90% points. Its count includes its share of the bonds, so a formally empty shell has one too.", "What a shell has below the lowest energy that is counted, as in the 2s bands of N, O and F, is left out, so its count can be short.", "In our tests against measurement (in arXiv:1505.05245 and arXiv:2007.11150), r²SCAN put the d states of Zn and Cd 1.6 to 3.2 eV too high.", "Energies are from the Fermi level, and states are counted down to −12 eV, or −17 for K 3p and Cd 4d. A shell may have gaps between its marks, so its centre is a mean and needn't be a level. Weight in a distant band can pull a mark far out, and the centre too.", "Densities of states are of both spins, and are converged to about 5%, except beside narrow peaks and in dips. Those at the Fermi level are averaged over about 0.1 eV, so beside a steep edge they take in its tail.", "The empty d shell of K isn't projected on, though those of Ca, Sr and Ba are. So the other atoms' figures take in part of that weight, and can read up to about a fifth higher than they would beside one of those three.", "The rest of the states lies in shells that aren't named, such as most elements' outer s, or in no orbital, as between the atoms. Most metals' empty p shells aren't projected on, so their neighbours' counts and shares take in part of that weight.", "The remaining notes are on the crystal's structure and ground state.", "Without a U, r²SCAN can turn an insulating oxide or halide with moments into a metal.", "r²SCAN can give a metal moments that are too large, or that the real one lacks, and can choose the wrong order."], "caution": "The crystal's structure or ground state is in some doubt; see the notes after the results.", "values": {"filled_shells": {"K 3p": {"electrons_per_atom": 6.0, "centre_eV": -10.11, "lower_mark_eV": -10.2, "upper_mark_eV": -10.0}, "Cd 4d": {"electrons_per_atom": 9.7, "centre_eV": -5.82, "lower_mark_eV": -6.4, "upper_mark_eV": -3.1}, "F 2p": {"electrons_per_atom": 5.7, "centre_eV": -1.7, "lower_mark_eV": -3.5, "upper_mark_eV": -0.9}}, "states_at_the_fermi_level_per_eV_per_atom": 0.4, "mean_states_per_eV_per_atom_in_ranges_from_the_fermi_level": {"−1.5 to 0 eV": 1.14, "−0.3 to 0 eV": 0.26, "0 to 0.3 eV": 0.33, "0 to 1.5 eV": 0.066}, "shares_at_the_fermi_level_percent": {"F 2p": 81, "Cd 4d": 18, "the rest": 1}, "states_at_the_fermi_level_per_eV_per_atom_of_its_element": {"Cd 4d": 0.71, "F 2p": 0.54}}, "structure": {"cell": {"a": 8.235}, "sites": [["K", "8c", 0.25, 0.25, 0.25], ["Li", "4a", 0, 0, 0], ["Cd", "4b", 0.5, 0.5, 0.5], ["F", "24e", 0.2427, 0, 0]], "relaxed_in": "r²SCAN", "starting_structure": "a calculated one from the Open Quantum Materials Database"}, "ground_state": {"method": "r²SCAN", "program": "our DFT code", "energy_above_hull_meV_per_atom": 18, "magnetic_order": "ferromagnetic"}, "notes_on_the_results": {"notes": ["Within 1.5 eV of the Fermi level the density of states, per eV and atom and averaged over about 0.1 eV, is highest (2.40) at −1.40 eV. It stays above half of that from −2.08 to −0.88 eV, which reaches beyond those 1.5 eV. Within 1.5 eV of the Fermi level it is lowest (0.000) at the upper end of that range.", "The remaining notes are on the crystal's structure and ground state.", "The Cd ions lie on a symmetry axis and, by a rough count from the net moment, may have their d level partly filled. Uniform strains that split it led to no clearly lower state, but no run started from a Jahn–Teller distortion that alternates from ion to ion. So r²SCAN could have missed a gap that needs such a distortion, or an order of the orbitals or charges."]}, "run_times": {"this_property": ["Our DFT code, r²SCAN single point with density of states (10 atoms, 8×8×8 k-mesh, 14×14×14 k-mesh for the density of states, spin-polarised): 17 s on 16 vCPUs (Intel Xeon)."]}}